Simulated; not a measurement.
{"material": "amorphous SiO₂/largely crystalline HfO₂ with an oxide layer of 50% Gd and 50% Y", "family": "dipole layers between amorphous silica and largely crystalline hafnia", "design": {"dopant": "Y", "codopant": "Gd", "share": 50}, "added_cations_1e14_per_cm2": {"Gd": 3.63, "Y": 3.63}, "method": "Learned potentials made this structure. NEP89 quenched the two films, and PET-MAD relaxed them, and then, with every mass set to 25 u, melted the middle of the stack at 5000 K, held it at 3200 K for 4.5 ps, cooled it to 1400 K in 9 ps and then to 100 K, and relaxed it. r²SCAN in VASP at 420 eV (PAW, Γ point, dipole correction) then relaxed it for up to 12 steps, towards 0.12 eV/Å. Atoms tagged 0 stayed where the potentials put them, and those tagged 2 moved as one body. A threshold shift is the vacuum step of a blank, which is the same stack with a layer of HfO₂, less this stack's. The learned potential is poor for open 4f shells, so it melted Y in place of Gd, and only the DFT relaxation tells the two apart. There Gd is trivalent, with its 4f electrons held in the core, so their levels are left out of the gap. Our DFT code has no PAW file of Eu, Gd or Yb with 4f in the core, so VASP calculated these cells. The undoped ones are our DFT code's.", "check_against_measurements": "This method missed its check: for six elements, differences between mean shifts were 0.32 V off, where 0.25 was allowed and predicting no change gives 0.44. That supports a large change's direction, and not its size. The other quantities are unchecked. Measured with Gd alone, in other stacks: about −0.35 V from a cap of unknown dose, though +0.11 V without the gate's silicon overlayer (Caraveo-Frescas et al., Applied Physics Letters, 2012). Measured with Y alone, in other stacks: −0.14 V for 0.1 nm of its oxide, and −0.22 V for 0.7 nm (Zheng et al., IEEE Transactions on Electron Devices, 2022).", "limits": "There is no silicon channel, gate metal or fixed charge, and the layer was put at the interface by hand. The potentials have no explicit long-range electrostatics. PET-MAD's energies favour large dipoles more than r²SCAN's do, so it probably exaggerates differences between layers. The slab's free faces can set its gap. The melt's height is fixed by an assumed volume for each oxide, which the added thickness mostly repeats.", "note": "This is one small glass. Its step scatters from glass to glass by 0.6 to 1.2 V, depending on the layer, so only the mean of many is a prediction. A state's shares are of its weight inside VASP's PAW spheres, and another division would give other shares.", "zero_of_the_shifts": "The blank only adds HfO₂ to HfO₂, which should shift nothing, yet its vacuum step lies 0.26 ± 0.05 V from that of the stack with no layer, for an unknown cause. So the zero of these shifts is unsure by about that much, and those from the blank were mostly more negative than the measured ones.", "threshold_shift_of_all_cells_V": {"mean": -0.5, "standard_error": 0.072, "cells": 128, "mean_from_the_stack_with_no_layer": -0.236}, "r2SCAN": {"vacuum_step_hafnia_less_silica_eV": -0.449, "slab_gap_eV": 3.797, "highest_filled_state_shares": {"O": 0.92, "Si": 0.0, "Hf": 0.03, "Gd": 0.01, "Y": 0.04}, "lowest_empty_state_shares": {"O": 0.14, "Si": 0.0, "Hf": 0.82, "Gd": 0.04, "Y": 0.0}, "threshold_shift_V": -0.846, "largest_force_left_eV_per_angstrom": 0.29, "dopants": {"Gd": {"effective_coordination_number": 5.72, "oxygen_bond_angstrom": 2.328, "share_of_its_oxygens_on_Si": 0.12, "share_of_its_oxygens_on_Hf": 0.92}, "Y": {"effective_coordination_number": 4.62, "oxygen_bond_angstrom": 2.224, "share_of_its_oxygens_on_Si": 0.39, "share_of_its_oxygens_on_Hf": 0.72}}, "Si_O_Si_bridges": 44, "oxygens_on_one_Si": 8, "O_O_bonds": 0}, "structure_from_the_learned_potentials": {"cell_angstrom": [10.5, 10.5, 29.0], "elements": "O O Si O O O O Si O O O Si O O O Si O Si Si O O O O O O O Si O Si Si O O O Si O O Si O Si O Si O O O O Si O O Si O Si O O O O Si O O Si O O Si Si O O Si Si O Si Si O O O O Hf O O O O O O O O O Hf Hf O Hf Hf O O Hf O Hf O O O Hf O Hf Hf O O O O O O Hf Hf O O O Hf Hf O O Hf O Hf O O Hf O O O Hf O O O O Hf Hf O Hf O O O Hf O O O O Hf Hf O Gd Gd O Gd O Y O Gd O Y O O Y Y O O O O O", "tags": "10001001100001100100101100100110101011111001100111110011100001001111001122121112221222121112211211212121222122111212121122221221111222112111212111111111111111111111", "positions_angstrom": [[6.384, 8.601, 9.872], [10.329, 9.98, 5.401], [3.38, 1.358, 6.104], [6.757, 5.049, 8.298], [0.682, 9.586, 9.994], [6.169, 8.656, 5.6], [4.841, 9.188, 7.783], [3.726, 8.903, 11.805], [3.096, 3.926, 14.922], [3.032, 5.545, 5.175], [8.821, 7.913, 5.477], [7.364, 7.682, 6.144], [7.902, 3.769, 6.329], [4.823, 6.552, 9.063], [1.767, 2.601, 9.25], [0.332, 0.782, 6.219], [10.494, 8.426, 7.509], [3.42, 2.484, 9.02], [10.331, 9.633, 8.598], [9.469, 2.91, 8.325], [7.924, 6.923, 12.629], [4.723, 3.605, 8.925], [5.964, 4.806, 10.85], [3.796, 1.571, 10.303], [10.488, 4.592, 6.621], [1.016, 7.548, 5.21], [0.26, 3.255, 9.395], [3.54, 8.05, 5.838], [9.413, 3.357, 6.764], [2.836, 3.704, 13.363], [10.232, 8.032, 11.944], [0.295, 0.471, 7.822], [10.292, 3.113, 10.93], [10.304, 8.426, 5.879], [4.272, 10.424, 12.294], [1.853, 0.997, 5.783], [0.654, 9.331, 11.59], [9.52, 0.887, 14.961], [4.112, 1.483, 11.868], [9.302, 3.472, 13.369], [0.24, 0.015, 14.255], [9.912, 2.078, 5.897], [6.963, 6.157, 5.84], [6.59, 4.113, 13.398], [0.704, 4.806, 9.071], [3.625, 4.202, 5.942], [1.872, 6.428, 7.341], [1.352, 4.258, 12.922], [7.833, 8.313, 9.221], [3.825, 8.743, 10.189], [5.488, 5.033, 9.309], [1.589, 0.593, 14.813], [3.558, 1.579, 7.711], [3.666, 2.724, 5.252], [5.516, 2.32, 12.093], [4.955, 8.226, 9.156], [2.108, 8.822, 12.13], [4.324, 0.111, 5.637], [2.386, 6.914, 5.857], [5.187, 4.408, 6.309], [7.48, 7.823, 7.743], [5.533, 4.003, 12.204], [4.714, 9.126, 6.181], [2.556, 3.998, 7.165], [9.999, 5.567, 11.847], [9.085, 6.899, 11.571], [10.337, 4.023, 12.296], [0.178, 0.029, 12.576], [6.7, 4.818, 6.686], [1.29, 4.928, 7.577], [4.011, 4.488, 12.519], [8.779, 9.629, 9.108], [6.411, 5.761, 23.76], [1.161, 8.515, 22.0], [6.708, 6.984, 17.175], [1.152, 5.788, 21.808], [2.45, 1.936, 19.899], [6.53, 9.642, 20.111], [6.376, 6.635, 19.196], [4.665, 8.517, 21.988], [4.663, 0.542, 21.803], [6.411, 0.511, 23.756], [1.32, 1.594, 17.657], [2.908, 5.763, 23.754], [9.913, 9.635, 22.297], [8.159, 1.798, 23.393], [2.765, 4.528, 20.101], [8.16, 7.047, 23.39], [1.358, 0.305, 19.35], [6.066, 5.422, 15.934], [10.054, 1.703, 19.42], [4.661, 1.8, 23.386], [4.659, 3.266, 21.997], [4.708, 9.108, 19.339], [6.29, 4.352, 20.246], [9.91, 8.2, 23.825], [4.749, 3.648, 18.279], [8.407, 0.371, 19.58], [6.408, 8.203, 23.812], [4.507, 5.516, 19.44], [4.66, 7.052, 23.381], [4.632, 0.466, 18.405], [6.408, 2.952, 23.821], [8.559, 7.873, 17.086], [1.156, 3.263, 21.997], [9.908, 5.758, 23.76], [8.167, 8.512, 21.999], [9.971, 6.156, 17.31], [9.906, 4.382, 22.29], [9.907, 2.95, 23.817], [6.989, 7.79, 15.179], [9.841, 4.256, 20.236], [8.072, 5.416, 19.69], [2.907, 4.383, 22.29], [10.162, 9.636, 20.077], [2.914, 8.202, 23.811], [3.002, 7.754, 16.892], [9.914, 0.51, 23.769], [4.508, 4.238, 16.354], [8.707, 0.201, 17.551], [2.908, 2.952, 23.817], [2.914, 9.635, 22.286], [8.166, 0.536, 21.812], [4.662, 5.787, 21.804], [2.155, 9.509, 17.869], [1.159, 1.799, 23.389], [2.915, 0.511, 23.754], [2.871, 9.679, 20.254], [9.782, 6.008, 15.253], [9.651, 6.678, 19.36], [8.299, 9.505, 15.746], [6.411, 4.384, 22.291], [8.157, 3.259, 21.997], [1.158, 7.049, 23.389], [6.976, 1.706, 19.096], [8.077, 5.319, 17.68], [8.158, 5.786, 21.808], [0.982, 3.366, 19.414], [2.351, 6.968, 15.226], [3.51, 7.309, 19.57], [1.156, 0.54, 21.808], [3.723, 9.256, 15.613], [6.417, 9.635, 22.286], [6.319, 1.368, 17.179], [7.314, 10.352, 14.013], [9.799, 2.114, 16.933], [5.457, 9.126, 14.324], [5.06, 8.178, 17.586], [1.187, 7.419, 19.885], [3.838, 5.824, 17.442], [0.738, 7.052, 14.034], [10.256, 8.995, 14.732], [4.69, 2.145, 19.888], [4.785, 2.129, 16.113], [7.726, 5.73, 14.368], [8.636, 7.162, 10.041], [7.651, 2.452, 16.07], [2.996, 0.62, 16.435], [7.72, 1.997, 13.944], [1.216, 7.012, 17.746], [2.977, 2.167, 12.802], [6.469, 10.115, 16.384], [0.22, 4.168, 17.701], [4.567, 7.939, 12.713]]}, "structure_after_r2SCAN": {"cell_angstrom": [10.5, 10.5, 29.0], "elements": "O O Si O O O O Si O O O Si O O O Si O Si Si O O O O O O O Si O Si Si O O O Si O O Si O Si O Si O O O O Si O O Si O Si O O O O Si O O Si O O Si Si O O Si Si O Si Si O O O O Hf O O O O O O O O O Hf Hf O Hf Hf O O Hf O Hf O O O Hf O Hf Hf O O O O O O Hf Hf O O O Hf Hf O O Hf O Hf O O Hf O O O Hf O O O O Hf Hf O Hf O O O Hf O O O O Hf Hf O Gd Gd O Gd O Y O Gd O Y O O Y Y O O O O O", "tags": "10001001100001100100101100100110101011111001100111110011100001001111001122121112221222121112211211212121222122111212121122221221111222112111212111111111111111111111", "positions_angstrom": [[6.376, 8.619, 9.86], [10.329, 9.98, 5.401], [3.38, 1.358, 6.104], [6.757, 5.049, 8.298], [0.721, 9.559, 9.947], [6.169, 8.656, 5.6], [4.841, 9.188, 7.783], [3.688, 8.876, 11.757], [3.072, 3.944, 14.857], [3.032, 5.545, 5.175], [8.821, 7.913, 5.477], [7.364, 7.682, 6.144], [7.902, 3.769, 6.329], [4.829, 6.554, 9.056], [1.763, 2.611, 9.253], [0.332, 0.782, 6.219], [10.494, 8.426, 7.509], [3.418, 2.487, 9.017], [10.331, 9.633, 8.598], [9.469, 2.91, 8.325], [7.91, 6.779, 12.531], [4.723, 3.605, 8.925], [5.994, 4.79, 10.831], [3.792, 1.541, 10.266], [10.488, 4.592, 6.621], [1.016, 7.548, 5.21], [0.255, 3.263, 9.394], [3.54, 8.05, 5.838], [9.413, 3.357, 6.764], [2.834, 3.696, 13.303], [10.125, 8.15, 11.922], [0.295, 0.471, 7.822], [10.251, 3.156, 10.918], [10.304, 8.426, 5.879], [4.251, 10.397, 12.227], [1.853, 0.997, 5.783], [0.64, 9.361, 11.543], [9.608, 1.023, 14.798], [4.121, 1.464, 11.826], [9.241, 3.697, 13.308], [0.318, 0.134, 14.122], [9.912, 2.078, 5.897], [6.963, 6.157, 5.84], [6.535, 4.093, 13.395], [0.705, 4.812, 9.066], [3.625, 4.202, 5.942], [1.872, 6.428, 7.341], [1.356, 4.229, 12.865], [7.828, 8.332, 9.214], [3.777, 8.747, 10.137], [5.49, 5.034, 9.309], [1.7, 0.673, 14.613], [3.558, 1.579, 7.711], [3.666, 2.724, 5.252], [5.526, 2.304, 12.03], [4.947, 8.228, 9.154], [2.068, 8.776, 12.101], [4.324, 0.111, 5.637], [2.386, 6.914, 5.857], [5.187, 4.408, 6.309], [7.48, 7.823, 7.743], [5.526, 3.989, 12.169], [4.714, 9.126, 6.181], [2.556, 3.998, 7.165], [10.15, 5.676, 11.75], [9.102, 6.919, 11.523], [10.348, 4.122, 12.244], [0.226, 0.134, 12.443], [6.7, 4.818, 6.686], [1.29, 4.928, 7.577], [3.995, 4.47, 12.429], [8.775, 9.652, 9.097], [6.451, 5.974, 23.55], [1.201, 8.728, 21.79], [6.791, 7.121, 16.999], [1.193, 6.001, 21.598], [2.474, 2.128, 19.629], [6.563, 9.844, 19.906], [6.453, 6.788, 19.015], [4.705, 8.73, 21.778], [4.704, 0.755, 21.593], [6.452, 0.724, 23.546], [1.373, 1.561, 17.355], [2.949, 5.976, 23.544], [9.954, 9.848, 22.087], [8.2, 2.011, 23.182], [2.832, 4.717, 19.923], [8.2, 7.26, 23.18], [1.417, 0.491, 19.108], [6.114, 5.55, 15.806], [10.137, 1.888, 19.184], [4.701, 2.013, 23.176], [4.7, 3.479, 21.787], [4.748, 9.286, 19.124], [6.342, 4.517, 20.045], [9.951, 8.413, 23.614], [4.781, 3.836, 18.09], [8.468, 0.551, 19.384], [6.449, 8.416, 23.602], [4.568, 5.699, 19.24], [4.701, 7.265, 23.171], [4.718, 0.622, 18.174], [6.449, 3.165, 23.611], [8.645, 8.026, 16.959], [1.197, 3.476, 21.787], [9.948, 5.971, 23.55], [8.207, 8.725, 21.789], [10.057, 6.296, 17.162], [9.946, 4.595, 22.08], [9.948, 3.163, 23.607], [7.137, 7.863, 15.043], [9.85, 4.427, 20.055], [8.115, 5.596, 19.506], [2.948, 4.596, 22.08], [10.221, 9.831, 19.87], [2.954, 8.415, 23.601], [3.102, 7.879, 16.694], [9.954, 0.723, 23.559], [4.559, 4.366, 16.195], [8.729, 0.343, 17.381], [2.948, 3.164, 23.607], [2.954, 9.848, 22.076], [8.207, 0.749, 21.602], [4.702, 6.0, 21.594], [2.292, 9.593, 17.703], [1.199, 2.012, 23.179], [2.956, 0.724, 23.544], [2.923, 9.885, 20.051], [9.877, 6.117, 15.128], [9.729, 6.82, 19.168], [8.395, 9.594, 15.598], [6.451, 4.597, 22.081], [8.198, 3.472, 21.787], [1.198, 7.262, 23.178], [7.062, 1.882, 18.879], [8.161, 5.462, 17.496], [8.198, 6.0, 21.598], [1.033, 3.592, 19.327], [2.484, 7.052, 15.028], [3.594, 7.49, 19.353], [1.196, 0.753, 21.598], [3.822, 9.356, 15.428], [6.458, 9.848, 22.076], [6.414, 1.473, 16.981], [7.456, 10.389, 13.797], [9.897, 2.285, 16.774], [5.585, 9.149, 14.135], [5.163, 8.326, 17.4], [1.259, 7.696, 19.647], [3.909, 5.979, 17.259], [0.828, 7.157, 13.917], [10.344, 9.12, 14.621], [4.773, 2.329, 19.691], [4.9, 2.28, 15.929], [7.823, 5.645, 14.321], [8.657, 7.179, 9.99], [7.719, 2.578, 15.878], [3.115, 0.73, 16.23], [7.754, 2.038, 13.789], [1.287, 7.174, 17.502], [3.001, 2.162, 12.756], [6.559, 10.248, 16.136], [0.346, 4.327, 17.584], [4.569, 7.893, 12.597]]}, "run_times": ["melt and quench of 2 cells with the learned potential PET-MAD, 64 runs (164 atoms): 1,919 to 4,267 s each on 4 vCPUs (AMD EPYC, Intel Xeon).", "r²SCAN relaxation in VASP, 128 runs (164 atoms): 941 to 3,904 s each on 16 vCPUs (AMD EPYC, Intel Xeon).", "HSE06 single point in VASP, 4 runs (164 atoms): 1,253 to 2,311 s each on 16 vCPUs (AMD EPYC, Intel Xeon)."]}